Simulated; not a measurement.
{"formula": "CrNiRu3", "space_group": "P2_1/m", "property": "band gap", "method": {"name": "HSE06, without phonons or spin–orbit coupling", "program": "dft", "known_error": "In our tests HSE06 closed several narrow gaps, of up to 0.3 eV, and an optical one of 0.75 eV. A zero can also be false where the real crystal has a lower symmetry."}, "notes": ["The remaining notes are on the crystal's structure and ground state.", "r²SCAN puts the magnetic metals Cr, Fe and Co too low in energy beside many of their compounds, so one that has been made can seem unstable, most of all where that element is among its competing phases.", "r²SCAN can give a metal moments that are too large, or that the real one lacks, and can choose the wrong order."], "caution": "Some of these results are doubtful; see the notes after them.", "values": {"band_gap_eV": 0.0}, "structure": {"cell": {"a": 4.618, "b": 4.194, "c": 6.986, "beta": 109.15}, "sites": [["Cr", "2e", 0.0614, 0.25, 0.302], ["Ni", "2e", 0.4685, 0.25, 0.0948], ["Ru", "2e", 0.2752, 0.25, 0.7101], ["Ru", "2e", 0.6677, 0.25, 0.493], ["Ru", "2e", 0.8562, 0.25, 0.8993]], "relaxed_in": "r²SCAN", "starting_structure": "a calculated one from the Alexandria database"}, "ground_state": {"method": "r²SCAN", "program": "dft", "energy_above_hull_meV_per_atom": 72, "band_gap_eV": 0.0, "magnetic_order": "ferrimagnetic"}, "notes_on_the_results": {"notes": ["Neither spin has a gap at the Fermi level in HSE06.", "The moments change markedly in HSE06: one on Cr is 3.06 μB, against 2.15 μB in r²SCAN.", "In a metal a hybrid usually overstates the moments of d electrons, so the larger moment needn't be the right one."]}, "run_times": {"this_property": ["HSE06 single point with band energies (10 atoms, 120 k-points, bands at 14 k-points, spin-polarised): 1.7 min on 16 vCPUs (AMD EPYC).", "HSE06 single point (10 atoms, 120 k-points, spin-polarised): 91 s on 16 vCPUs (AMD EPYC).", "Together these used 51 vCPU-minutes."]}}